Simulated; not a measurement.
{"material": "amorphous SiO₂/largely crystalline HfO₂ with an oxide layer of 75% P and 25% Ge", "family": "dipole layers between amorphous silica and largely crystalline hafnia", "design": {"dopant": "P", "codopant": "Ge", "share": 25}, "added_cations_1e14_per_cm2": {"Ge": 1.81, "P": 5.44}, "method": "Learned potentials made this structure. NEP89 quenched the two films, and PET-MAD relaxed them, and then, with every mass set to 25 u, melted the middle of the stack at 5000 K, held it at 3200 K for 4.5 ps, cooled it to 1400 K in 9 ps and then to 100 K, and relaxed it. r²SCAN at 500 eV (PAW, Γ point, dipole correction) then relaxed it for up to 12 steps, towards 0.12 eV/Å. Atoms tagged 0 stayed where the potentials put them, and those tagged 2 moved as one body. The undoped stacks' and crystalline oxides' values were calculated beforehand in the DFT code, with the same PAW files. A threshold shift is the vacuum step of a blank, which is the same stack with a layer of HfO₂, less this stack's. In trials with P alone, no chain of bonds joined the silica to the hafnia in 3 of 16 cells. The shift of such a cell is that of two separate faces with the oxide between them, and not of a bonded gate stack.", "check_against_measurements": "This method missed its check: for six elements, differences between mean shifts were 0.32 V off, where 0.25 was allowed and predicting no change gives 0.44. That supports a large change's direction, and not its size. The other quantities are unchecked. No measured shift was compared for Ge. No measured shift was compared for P.", "limits": "There is no silicon channel, gate metal or fixed charge, and the layer was put at the interface by hand. The potentials have no explicit long-range electrostatics. PET-MAD's energies favour large dipoles more than r²SCAN's do, so it probably exaggerates differences between layers. The slab's free faces can set its gap. The melt's height is fixed by an assumed volume for each oxide, which the added thickness mostly repeats.", "note": "This is one small glass. Its step scatters from glass to glass by 0.6 to 1.2 V, depending on the layer, so only the mean of many is a prediction. A state's shares are as the DFT code divides it among the atoms, and another division would give other shares.", "zero_of_the_shifts": "The blank only adds HfO₂ to HfO₂, which should shift nothing, yet its vacuum step lies 0.26 ± 0.05 V from that of the stack with no layer, for an unknown cause. So the zero of these shifts is unsure by about that much, and those from the blank were mostly more negative than the measured ones. This layer's mean shift is negative from the blank and positive from the stack with no layer, so the calculation doesn't show which way it moves a threshold.", "threshold_shift_of_all_cells_V": {"mean": -0.185, "standard_error": 0.107, "cells": 119, "mean_from_the_stack_with_no_layer": 0.08}, "r2SCAN": {"vacuum_step_hafnia_less_silica_eV": -1.523, "slab_gap_eV": 4.121, "highest_filled_state_shares": {"O": 0.96, "Si": 0.0, "Hf": 0.02, "Ge": 0.01, "P": 0.01}, "lowest_empty_state_shares": {"O": 0.48, "Si": 0.0, "Hf": 0.33, "Ge": 0.18, "P": 0.01}, "threshold_shift_V": 0.756, "largest_force_left_eV_per_angstrom": 0.086, "dopants": {"Ge": {"effective_coordination_number": 4.07, "oxygen_bond_angstrom": 1.797, "share_of_its_oxygens_on_Si": 0.11, "share_of_its_oxygens_on_Hf": 0.78}, "P": {"effective_coordination_number": 3.96, "oxygen_bond_angstrom": 1.537, "share_of_its_oxygens_on_Si": 0.09, "share_of_its_oxygens_on_Hf": 0.83}}, "Si_O_Si_bridges": 46, "oxygens_on_one_Si": 4, "O_O_bonds": 0}, "structure_from_the_learned_potentials": {"cell_angstrom": [10.5, 10.5, 30.0], "elements": "O Si Si O O Si Si O O Si O O O O O O Si Si O O O O O Si O O O O O Si O O Si Si Si O O O O O Si O Si O O Si O Si O O O O O O Si Si Si O Si O Si O O O O O Si Si Si O O O O O Hf O O O O O Hf O Hf O Hf O O O O Hf O O O O O Hf O Hf Hf O Hf O O Hf Hf O O O O Hf O O Hf O O Hf Hf O Hf Hf O Hf Hf O O O Hf O O O O Hf O Hf O O Hf Hf O O O O O O O O O Ge O O O O O P O O P P O O O P O O Ge P O O P O O", "tags": "100010010110110111110011000011111010011100101100100110011100101100100111222212212121221211222221122221211212112212211212111111212112211222111111111111111111111111111111111", "positions_angstrom": [[0.709, 4.142, 10.083], [0.858, 0.258, 6.509], [0.683, 7.931, 6.161], [0.767, 7.976, 7.792], [6.451, 2.28, 13.155], [5.648, 7.048, 6.416], [1.409, 3.101, 6.574], [4.708, 5.955, 12.354], [6.904, 7.275, 5.364], [3.093, 1.655, 11.853], [0.522, 9.171, 12.114], [8.52, 2.298, 8.037], [4.61, 1.839, 11.308], [6.244, 10.442, 11.98], [2.857, 6.079, 7.881], [2.854, 0.044, 12.123], [3.604, 6.773, 13.199], [6.123, 1.526, 11.743], [8.355, 9.036, 11.462], [2.059, 8.983, 10.032], [10.346, 3.455, 6.316], [1.143, 9.414, 5.627], [2.947, 2.908, 12.915], [9.768, 9.785, 11.306], [4.306, 6.373, 5.76], [8.108, 4.556, 6.815], [7.948, 8.412, 7.448], [8.141, 2.042, 5.564], [9.625, 0.836, 11.915], [7.894, 2.824, 9.507], [9.839, 6.086, 11.192], [2.01, 6.292, 10.381], [5.658, 6.451, 11.164], [8.178, 8.204, 5.828], [6.801, 9.258, 11.06], [1.36, 10.481, 8.032], [1.685, 6.778, 5.634], [2.099, 1.958, 10.6], [6.534, 9.474, 9.469], [2.73, 7.849, 12.373], [8.206, 0.493, 6.117], [6.148, 6.028, 7.564], [0.813, 5.407, 11.06], [6.993, 0.261, 7.212], [2.999, 5.538, 14.034], [2.096, 9.166, 11.662], [1.627, 2.932, 8.161], [8.802, 3.104, 6.64], [10.072, 9.648, 9.713], [5.395, 8.51, 7.145], [6.852, 3.969, 9.066], [8.791, 3.755, 10.51], [4.708, 6.359, 9.837], [9.749, 0.4, 6.632], [2.838, 5.842, 6.287], [1.972, 3.248, 9.661], [8.524, 5.37, 10.559], [7.086, 5.69, 11.251], [6.639, 9.308, 7.881], [1.596, 1.596, 5.941], [2.186, 4.181, 13.598], [2.412, 4.269, 6.002], [5.943, 7.989, 11.482], [7.133, 1.777, 10.469], [9.667, 7.594, 5.638], [8.064, 9.692, 5.122], [3.249, 5.765, 9.431], [0.899, 9.18, 8.883], [7.376, 5.182, 8.133], [8.416, 6.002, 9.051], [1.165, 4.854, 12.514], [3.32, 4.16, 9.697], [4.562, 6.562, 23.066], [4.232, 8.311, 24.877], [3.084, 10.062, 24.451], [7.041, 4.812, 24.831], [0.149, 8.749, 15.161], [9.485, 8.315, 24.874], [7.084, 10.065, 22.871], [1.639, 0.39, 18.679], [0.42, 1.312, 23.344], [3.377, 6.136, 19.923], [5.677, 4.811, 23.352], [0.604, 8.31, 21.312], [3.087, 3.061, 24.448], [1.789, 4.817, 24.827], [9.269, 0.627, 14.48], [7.09, 6.556, 22.869], [5.723, 1.281, 21.016], [5.126, 9.993, 19.87], [4.56, 3.062, 23.058], [4.558, 10.064, 23.066], [9.811, 6.565, 23.061], [1.787, 1.312, 24.817], [9.484, 4.817, 24.877], [1.474, 10.005, 20.55], [9.733, 10.421, 20.115], [8.34, 6.562, 24.454], [5.675, 1.314, 23.356], [9.482, 1.308, 24.872], [8.338, 3.063, 24.459], [4.495, 9.194, 18.168], [1.834, 3.066, 22.865], [1.699, 3.136, 20.767], [8.883, 0.905, 18.555], [7.09, 3.062, 22.873], [0.941, 1.381, 21.27], [9.81, 3.066, 23.069], [7.278, 10.187, 19.393], [0.584, 0.179, 15.579], [9.804, 10.062, 23.056], [7.043, 8.312, 24.823], [9.931, 4.36, 14.889], [1.834, 10.059, 22.864], [1.839, 6.561, 22.864], [5.871, 2.516, 19.444], [1.324, 6.676, 20.41], [4.229, 1.316, 24.877], [8.93, 5.728, 18.022], [3.086, 6.561, 24.452], [6.508, 1.234, 16.066], [4.796, 0.163, 16.531], [8.188, 9.673, 21.076], [0.03, 6.128, 19.1], [0.748, 4.781, 21.199], [3.406, 10.143, 20.673], [0.425, 4.816, 23.35], [5.759, 8.91, 15.833], [1.791, 8.314, 24.821], [7.672, 2.487, 18.85], [5.973, 8.304, 21.073], [8.338, 10.061, 24.453], [7.04, 1.316, 24.832], [2.778, 8.301, 17.454], [10.353, 6.326, 14.708], [4.231, 4.808, 24.872], [0.424, 8.316, 23.346], [5.672, 8.313, 23.352], [6.128, 6.463, 15.065], [5.002, 4.336, 18.975], [7.88, 4.803, 14.586], [4.995, 1.13, 18.383], [4.223, 7.033, 16.63], [8.523, 7.819, 21.051], [2.68, 9.857, 16.244], [5.654, 3.952, 15.31], [1.909, 8.288, 19.225], [7.055, 6.793, 20.931], [0.941, 1.139, 13.726], [1.315, 3.788, 14.863], [5.565, 5.368, 21.135], [1.367, 1.793, 16.661], [1.337, 7.135, 16.586], [5.114, 7.572, 15.532], [3.594, 3.864, 20.917], [2.335, 2.797, 18.825], [4.347, 4.992, 20.19], [6.739, 5.044, 15.538], [4.288, 7.821, 14.252], [9.324, 7.28, 16.778], [9.638, 4.344, 16.796], [1.338, 1.813, 18.171], [7.076, 5.234, 16.983], [9.587, 2.882, 13.394], [5.785, 2.197, 14.79], [0.036, 7.379, 15.809], [4.237, 1.392, 15.006], [10.471, 2.26, 18.778], [9.955, 1.407, 13.364], [7.564, 5.916, 19.546], [9.714, 0.16, 17.012]]}, "structure_after_r2SCAN": {"cell_angstrom": [10.5, 10.5, 30.0], "elements": "O Si Si O O Si Si O O Si O O O O O O Si Si O O O O O Si O O O O O Si O O Si Si Si O O O O O Si O Si O O Si O Si O O O O O O Si Si Si O Si O Si O O O O O Si Si Si O O O O O Hf O O O O O Hf O Hf O Hf O O O O Hf O O O O O Hf O Hf Hf O Hf O O Hf Hf O O O O Hf O O Hf O O Hf Hf O Hf Hf O Hf Hf O O O Hf O O O O Hf O Hf O O Hf Hf O O O O O O O O O Ge O O O O O P O O P P O O O P O O Ge P O O P O O", "tags": "100010010110110111110011000011111010011100101100100110011100101100100111222212212121221211222221122221211212112212211212111111212112211222111111111111111111111111111111111", "positions_angstrom": [[0.827, 3.886, 10.274], [0.858, 0.258, 6.509], [0.683, 7.931, 6.161], [0.767, 7.976, 7.792], [6.525, 2.122, 13.25], [5.648, 7.048, 6.416], [1.409, 3.101, 6.574], [4.779, 5.811, 12.324], [6.904, 7.275, 5.364], [3.158, 1.468, 11.813], [0.557, 8.923, 12.099], [8.52, 2.298, 8.037], [4.707, 1.651, 11.398], [6.453, 10.339, 12.019], [2.857, 6.079, 7.881], [2.869, -0.125, 12.112], [3.667, 6.591, 13.188], [6.237, 1.415, 11.808], [8.395, 8.776, 11.406], [2.069, 8.88, 10.008], [10.346, 3.455, 6.316], [1.143, 9.414, 5.627], [2.888, 2.726, 12.841], [9.792, 9.573, 11.336], [4.306, 6.373, 5.76], [8.108, 4.556, 6.815], [7.948, 8.412, 7.448], [8.141, 2.042, 5.564], [9.628, 0.577, 12.027], [7.896, 2.816, 9.507], [9.928, 5.994, 11.155], [2.051, 6.118, 10.409], [5.688, 6.378, 11.135], [8.178, 8.204, 5.828], [6.855, 9.138, 11.048], [1.36, 10.481, 8.032], [1.685, 6.778, 5.634], [2.304, 1.742, 10.456], [6.57, 9.448, 9.476], [2.81, 7.694, 12.369], [8.206, 0.493, 6.117], [6.148, 6.028, 7.564], [0.868, 5.24, 11.124], [6.993, 0.261, 7.212], [3.088, 5.328, 14.001], [2.131, 8.987, 11.645], [1.627, 2.932, 8.161], [8.802, 3.104, 6.64], [10.094, 9.628, 9.742], [5.395, 8.51, 7.145], [6.852, 3.969, 9.066], [8.839, 3.745, 10.459], [4.729, 6.28, 9.818], [9.749, 0.4, 6.632], [2.838, 5.842, 6.287], [2.082, 3.108, 9.653], [8.579, 5.358, 10.531], [7.15, 5.684, 11.235], [6.639, 9.308, 7.881], [1.596, 1.596, 5.941], [2.205, 4.001, 13.607], [2.412, 4.269, 6.002], [5.899, 7.932, 11.448], [7.18, 1.781, 10.514], [9.667, 7.594, 5.638], [8.064, 9.692, 5.122], [3.279, 5.672, 9.407], [0.899, 9.18, 8.883], [7.376, 5.182, 8.133], [8.437, 5.998, 9.032], [1.134, 4.757, 12.626], [3.402, 4.062, 9.627], [4.62, 6.23, 23.14], [4.29, 7.979, 24.951], [3.142, 9.73, 24.525], [7.099, 4.48, 24.905], [0.224, 8.431, 15.274], [9.543, 7.982, 24.948], [7.142, 9.733, 22.946], [1.69, 0.088, 18.731], [0.478, 0.98, 23.419], [3.422, 5.749, 20.024], [5.735, 4.479, 23.427], [0.666, 7.989, 21.379], [3.145, 2.729, 24.523], [1.847, 4.485, 24.901], [9.282, 0.29, 14.574], [7.148, 6.224, 22.944], [5.801, 0.931, 21.116], [5.194, 9.66, 19.953], [4.618, 2.73, 23.132], [4.616, 9.732, 23.141], [9.869, 6.233, 23.135], [1.846, 0.98, 24.891], [9.542, 4.485, 24.952], [1.543, 9.677, 20.599], [9.821, 10.104, 20.18], [8.398, 6.23, 24.528], [5.733, 0.982, 23.43], [9.54, 0.976, 24.947], [8.396, 2.731, 24.533], [4.594, 8.89, 18.225], [1.892, 2.734, 22.939], [1.766, 2.796, 20.829], [8.926, 0.589, 18.643], [7.148, 2.73, 22.947], [1.009, 1.056, 21.345], [9.868, 2.734, 23.143], [7.355, 9.854, 19.499], [0.633, -0.137, 15.676], [9.862, 9.73, 23.13], [7.101, 7.98, 24.897], [10.01, 4.051, 15.01], [1.892, 9.727, 22.938], [1.897, 6.229, 22.939], [5.905, 2.205, 19.568], [1.386, 6.356, 20.484], [4.287, 0.984, 24.951], [8.982, 5.408, 18.122], [3.144, 6.229, 24.526], [6.586, 0.989, 16.144], [4.897, -0.105, 16.602], [8.292, 9.385, 21.171], [0.073, 5.827, 19.196], [0.84, 4.446, 21.27], [3.47, 9.89, 20.727], [0.483, 4.484, 23.424], [5.838, 8.639, 15.876], [1.849, 7.982, 24.895], [7.704, 2.166, 18.984], [5.982, 7.942, 21.147], [8.396, 9.729, 24.527], [7.099, 0.984, 24.906], [2.885, 7.993, 17.522], [10.413, 6.018, 14.835], [4.289, 4.476, 24.946], [0.482, 7.983, 23.42], [5.731, 7.981, 23.427], [6.21, 6.205, 15.071], [5.095, 4.044, 19.008], [7.966, 4.525, 14.672], [5.08, 0.82, 18.472], [4.309, 6.746, 16.64], [8.563, 7.527, 21.16], [2.754, 9.556, 16.334], [5.723, 3.71, 15.409], [2.026, 7.957, 19.314], [7.118, 6.478, 21.026], [0.965, 0.813, 13.828], [1.416, 3.565, 14.91], [5.613, 4.998, 21.222], [1.372, 1.512, 16.723], [1.419, 6.823, 16.699], [5.196, 7.307, 15.549], [3.718, 3.434, 20.925], [2.368, 2.501, 18.867], [4.425, 4.628, 20.246], [6.815, 4.801, 15.598], [4.364, 7.589, 14.28], [9.406, 6.976, 16.905], [9.691, 4.017, 16.907], [1.371, 1.512, 18.236], [7.137, 5.038, 17.042], [9.638, 2.572, 13.543], [5.852, 1.965, 14.875], [0.112, 7.064, 15.932], [4.315, 1.138, 15.078], [10.509, 1.944, 18.861], [9.979, 1.092, 13.488], [7.637, 5.57, 19.668], [9.762, -0.159, 17.104]]}, "run_times": ["melt and quench of 2 cells with the learned potential PET-MAD, 64 runs (171 atoms): 2,592 to 8,457 s each on 4 vCPUs (AMD EPYC, Intel Xeon).", "r²SCAN relaxation, 127 runs (171 atoms): 116 to 1,870 s each on 16 vCPUs (AMD EPYC, Intel Xeon).", "HSE06 single point, 4 runs (171 atoms): 499 to 594 s each on 16 vCPUs (AMD EPYC)."]}